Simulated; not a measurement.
{"formula": "Cu2MgV2O8", "space_group": "C2/m", "property": "magnetic ordering temperature, exchange couplings and magnons", "method": {"name": "r²SCAN+U (U = 3 eV on Cu and 1 eV on V) fit to collinear orders' energies, with a classical Monte Carlo", "program": "The DFT code and UppASD 6.0.2", "known_error": "Our tests had too few crystals with such spins to give its error."}, "notes": ["These values belong to the calculated collinear order, which may well not be the real one, and another order would have others.", "The couplings are from the energies of collinear orders, with the relaxed crystal held. 20 runs were made, in cells of up to 26 atoms. The k-meshes have 32 to 64 points.", "Without a U, this fit gave KCuF₃ five times its measured temperature, so with spins on Cu its temperatures may be far too high.", "The model leaves out anisotropy, which can hold a collinear order against a small gain.", "The Curie–Weiss temperature is much rougher than an ordering temperature, and can have the wrong sign where couplings compete.", "A coupling's neighbours are the number of such pairs that an atom of its first site has, on average.", "With the same couplings, quantum spins S would have mean-field and Curie–Weiss temperatures (S + 1)/S times as large as these classical ones.", "With a U the couplings and magnons may still be too strong. Classical spins order too low, which can hide that in the temperature.", "The remaining notes are on the crystal's structure and ground state.", "In our tests on ten oxides and oxychlorides of divalent Cu, the gap in r²SCAN with a U missed measured ones by 0.4 eV on average, and was from 1.0 too narrow to 0.4 too wide.", "r²SCAN+U can choose the wrong magnetic order, or give one to a crystal that really has none."], "caution": "Some of these results are doubtful; see the notes after them.", "values": {"neel_temperature_K": null, "mean_field_temperature_K": null, "curie_weiss_temperature_K": 9.5, "model_keeps_the_order": false, "magnon_bandwidth_meV": null, "mean_spins_with_what_they_induce_μB": {"Cu": 1.0}, "chief_couplings": [{"pair": "Cu–Cu", "distance_Å": 2.91, "neighbours": 2, "spins": "half opposed", "J_meV": 3.16}, {"pair": "Cu–Cu", "distance_Å": 5.59, "neighbours": 2, "spins": "opposed", "J_meV": 0.08}, {"pair": "Cu–Cu", "distance_Å": 5.82, "neighbours": 2, "spins": "opposed", "J_meV": -2.08}, {"pair": "Cu–Cu", "distance_Å": 6.3, "neighbours": 4, "spins": "half opposed", "J_meV": 0.04}]}, "structure": {"cell": {"a": 10.237, "b": 5.817, "c": 5.589, "beta": 119.05}, "sites": [["Cu", "4e", 0.25, 0.25, 0], ["Mg", "2c", 0, 0, 0.5], ["V", "4i", 0.3654, 0, 0.6122], ["O", "4i", 0.2352, 0, 0.7535], ["O", "4i", 0.2675, 0, 0.2544], ["O", "8j", 0.0274, 0.2672, 0.2822]], "relaxed_in": "r²SCAN+U (U = 3 eV on Cu and 1 eV on V)", "starting_structure": "a calculated one from the Materials Project"}, "ground_state": {"method": "r²SCAN+U", "program": "dft", "energy_above_hull_meV_per_atom": 21, "magnetic_order": "antiferromagnetic"}, "notes_on_the_results": {"notes": ["They are fitted to E = −Σ J e·e over pairs of unit vectors, so a positive J favours parallel spins. There are 10 couplings, out to 6.3 Å, which take in those of longer bonds. Of the couplings, 6 are too small to tell from none, and taken as none. The fit misses the energies by 0.04 meV per spin, where those energies span 7.5 meV per spin. With only 7 of the couplings it misses by 0.08, so the others may be standing in for something else, and the results are rough. One of the orders lies 0.24 meV per spin below the calculated order.", "All of one atom's couplings add up to: Cu +4.01 meV. In such a sum each counts as positive where it favours this order. In the model, parallel spins lie 0.78 meV per spin above this order, with the structure held.", "Cooled in UppASD, the model ends in a spiral or canted state, 0.78 meV per spin below this order. That gain is 28.0% of the cooled state's energy. In that state the Cu–Cu pairs at 2.91 Å that are opposed in this order have a mean cosine of +0.40, and the Cu–Cu pairs at 2.91 Å that are parallel in this order have a mean cosine of +0.40.", "In a classical Monte Carlo (UppASD) the cooled state orders at 4.1 K, against 22 K in mean field. Since that state isn't the collinear order that was calculated, neither of its temperatures is given as a value. Its couplings of over a twentieth of the strongest join the spins only into chains. The Monte Carlo's figure then rests on what little holds the order together, and on the shape of the sample that was simulated, so it isn't given as a value. Whether and where the real crystal orders would also depend on quantum fluctuations and on the anisotropy, which is left out.", "The remaining notes are on the crystal's structure and ground state.", "The crystal's relaxation moved far from the starting structure.", "The crystal lies 21 meV per atom above another structure of this formula, a measured one (COD 2002785) in space group P2_1/c."]}, "run_times": {"this_property": ["r²SCAN+U single point, 12 runs (26 atoms, spin-polarised): from 10 s (36 k-points) to 19 s (32 k-points) on 16 vCPUs (AMD EPYC), summing to 2.8 min.", "r²SCAN+U single point, 8 runs (spin-polarised): from 13 s (13 atoms, 4×4×4 k-mesh) to 39 s (26 atoms, 32 k-points) on 4 vCPUs, summing to 4.0 min.", "UppASD, classical Heisenberg Monte Carlo temperature scan with the model's ground state (4 spins and 20 couplings per cell, supercells of some thousands of spins): 33 s on 16 vCPUs (Intel Xeon).", "Together these used 69 vCPU-minutes."]}}